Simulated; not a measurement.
{"formula": "SbS2", "space_group": "C2/m", "property": "relaxed structure and formation energy", "method": {"name": "r²SCAN+rVV10", "program": "dft", "known_error": "On layered crystals in our tests, it missed measured formation enthalpies by 0.08 eV per atom and volumes by 1.9% on average. Its competing phases and elements may have used any of our builds. Put on one zero, their energies agreed within 0.13 meV per atom in nine of ten, but about one magnetic run in fifty ended in another state."}, "notes": ["A learned potential took the relaxation's first steps, and DFT finished it. No distortion of lower symmetry was looked for, except any that an order of spins or orbitals brings, so the crystal may be unstable against one.", "The values with spin–orbit coupling rest on a further run, with no atom moved. All the others leave it out.", "The hull is built from a list of measured and predicted phases of these elements, in the same method. Most of those were relaxed by a learned potential and then loosely by DFT, which in a few left the potential's cell as it was.", "A label such as S1 counts that element's sites, in the structure's order.", "The formation energy is relative to rhombohedral Sb and orthorhombic S₈.", "Without spin–orbit coupling, a narrow gap in r²SCAN+rVV10 of a compound of Sb, Te, Hg or Tl can be too wide as well as too narrow."], "values": {"formation_energy_eV_per_atom": -0.239, "energy_above_hull_meV_per_atom": 27, "cohesive_energy_eV_per_atom": 3.22, "band_gap_eV": 0.91, "gap_is_direct": true, "least_direct_gap_eV": 0.91, "density_g_per_cm3": 4.42, "volume_Å3_per_atom": 23.28, "magnetic_order": "none", "formation_energy_with_spin_orbit_eV_per_atom": -0.23, "band_gap_with_spin_orbit_eV": 0.9, "least_direct_gap_with_spin_orbit_eV": 0.9, "dimensions_of_bonding": 2, "is_polar": false, "nearest_neighbours_Å": {"S–S": 2.06, "Sb–S": 2.45}, "neighbours": {"Sb": "5 S (1 at 2.45, 2 at 2.72 and 2 at 2.80 Å)", "S1": "3 Sb (1 at 2.45 and 2 at 2.72 Å)", "S2": "1 S at 2.06 Å and 2 Sb at 2.80 Å"}, "shortest_distances_of_other_pairs_Å": {"Sb–Sb": 3.83}, "lowest_mixture_of_other_formulas": [{"formula": "Sb2S3", "space_group": "Pnma", "share_of_atoms": 0.833, "formation_energy_eV_per_atom": -0.319, "structure_is_from": "the Materials Project"}, {"formula": "S", "share_of_atoms": 0.167}], "energy_above_that_mixture_meV_per_atom": 27}, "structure": {"cell": {"a": 13.69, "b": 3.926, "c": 5.507, "beta": 109.3}, "sites": [["Sb", "4i", 0.1413, 0, 0.2554], ["S", "4i", 0.2185, 0, 0.7258], ["S", "4i", 0.4944, 0, 0.6824]], "relaxed_in": "r²SCAN+rVV10", "before_relaxation": {"source": "a calculated one from the Alexandria database", "space_group": "C2/m", "cell": {"a": 14.002, "b": 3.979, "c": 5.597, "beta": 106.55}, "sites": [["Sb", "4i", 0.1454, 0, 0.2689], ["S", "4i", 0.2174, 0, 0.7265], ["S", "4i", 0.4895, 0, 0.6758]]}}, "notes_on_the_results": {"notes": ["Through its 5 S, Sb shares edges with 4 Sb.", "The strongest bonds, judged by their lengths, form layers, and the shortest contact between those is Sb–S at 3.42 Å.", "Another structure of this formula, one built by analogy with a form of BiS₂, in space group C2/m too but with its atoms arranged differently, lies 20 meV per atom below the crystal. That structure has a formation energy of −0.259 eV per atom and 24.0 Å³ per atom, and is listed with 12 atoms in its primitive cell. On its own mesh of k-points, that structure's gap is 1.4 eV in r²SCAN+rVV10.", "No moments survive from a start with parallel spins.", "The band gap is direct, at a point near k = (0, 0.48, 0.5). Here k is in the reciprocal axes of the conventional cell."]}, "run_times": {"relaxation_and_ground_state": ["The learned potential PET-MAD, first guess at the structure, which DFT may not use (6 atoms): 15 s on 4 vCPUs (AMD EPYC).", "r²SCAN+rVV10 single point, 2 runs (6 atoms): 4 s (48 k-points) and 7 s (64 k-points, spin-polarised) on 4 vCPUs (AMD EPYC).", "r²SCAN+rVV10 relaxation (6 atoms, 64 k-points, 11 steps): 9 s on 4 vCPUs (AMD EPYC).", "r²SCAN+rVV10 relaxation (6 atoms, 315 k-points, 8 steps): 10 s on 16 vCPUs (AMD EPYC).", "r²SCAN+rVV10 single point with band energies, 3 runs (6 atoms, 64 k-points): from 4 s (bands at 10 k-points) to 7 s (bands at 113 k-points) on 4 vCPUs (AMD EPYC), summing to 15 s.", "r²SCAN+rVV10+SOC single point with band energies (6 atoms, 48 k-points, bands at 12 k-points): 4 s on 16 vCPUs (AMD EPYC).", "Together these used 7.1 vCPU-minutes."]}}